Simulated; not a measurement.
{"formula": "K2Li2PdO4", "space_group": "C2/m", "property": "refractive index and optical absorption", "method": {"name": "r²SCAN by independent particles, moved to HSE06's gap, without excitons, local fields, phonons or spin–orbit coupling", "program": "dft", "known_error": "In our tests on 54 crystals with direct gaps over 1.2 eV, it missed the refractive index measured below the gap by 3% on average, while Abbe numbers were about a quarter too high, and absorption near the edge was often only half the measured."}, "notes": ["If this gap lies between the filled and the empty d levels of Pd, excitations within that shell can absorb light far below it.", "The onsets share the error of HSE06's gap. We have no test on such crystals, and in our tests on nine compounds of Pd, Pt or Ir without moments, none an oxide, fluoride or chloride, HSE06 missed the measured gap by 0.3 eV on average, either way.", "Coordinates of k are in the reciprocal axes of the conventional cell.", "The remaining notes are on the crystal's structure and ground state.", "In our tests on compounds of Rh, Ir, Pd, Pt or Au with oxygen or a halogen, the gap in r²SCAN was typically 30 to 50% narrower than HSE06's, which may itself be too wide."], "structure": {"cell": {"a": 11.755, "b": 3.228, "c": 5.978, "beta": 108.87}, "sites": [["K", "4i", 0.1372, 0, 0.5521], ["Li", "4i", 0.3213, 0, 1.0014], ["Pd", "2a", 0, 0, 0], ["O", "4i", 0.1858, 0, 0.1469], ["O", "4i", 0.4842, 0, 0.205]], "relaxed_in": "r²SCAN", "starting_structure": "a calculated one from the Alexandria database"}, "values": {"refractive_index_at_long_wavelengths": 2.14, "electronic_permittivity": 4.59, "refractive_index_at_589_nm": 2.27, "refractive_index_at_589_nm_by_polarisation": {"at 5° from c": 2.08, "nearly perpendicular to the bc plane": 2.32, "along b": 2.4}, "birefringence_at_long_wavelengths": 0.258, "birefringence_at_589_nm": 0.319, "abbe_number": 11, "onset_of_direct_absorption_at_1_per_μm_eV": 2.88, "onset_above_band_gap_eV": 0.27, "onset_of_direct_absorption_at_10_per_μm_eV": 3.64, "direct_absorption_at_589_nm_per_μm": 0, "efficiency_of_an_ideal_solar_cell_0.5_μm_thick_by_direct_absorption_percent": 5.1}, "ground_state": {"method": "r²SCAN", "program": "dft", "energy_above_hull_meV_per_atom": 0, "magnetic_order": "none"}, "notes_on_the_results": {"notes": ["Every transition is moved up by 1.37 eV, which makes the least direct gap 2.86 eV, as in HSE06. The band gap in HSE06 is 2.60 eV, and without phonons nothing is absorbed between the two.", "The transition across r²SCAN's least direct gap, at a point near k = (0.55, 0.39, −0.49), is weak: its Kane energy 2|p|²/m is 0.02 eV, as a mean over polarisations. The first transition at that point whose mean Kane energy is 1 eV or more lies 2.68 eV higher.", "Some polarisation reaches 1 per μm at 2.86 eV, and at 2.99 eV all of them do, a spread of 0.13 eV. The first polarisation lies along b and the last at 5° from a, 90° apart.", "Up to 10 eV, the mean ε₂, smoothed by 0.1 eV, has peaks of 7.8 at 4.5 eV, 8.1 at 5.0 eV, 7.8 at 5.5 eV and 1.4 at 7.5 eV.", "Sunlight (AM1.5G) offers 5.0 mA/cm² above the band gap of 2.60 eV, of which a film 500 nm thick on a mirror, with no reflection at its front, absorbs 2.4 by direct transitions. With only the radiative loss of a perfect absorber with that gap, a film's efficiency would be 5.1%."]}, "run_times": {"this_property": ["HSE06 single point with band energies (9 atoms, 144 k-points, bands at 6 k-points): 20 s on 16 vCPUs (Intel Xeon).", "r²SCAN single point with independent-particle optics (9 atoms, 160 k-points, 80-point k-mesh for the optics, 63 bands, k·p interpolation between the k-points): 27 s on 4 vCPUs (Intel Xeon).", "r²SCAN single point with independent-particle optics (9 atoms, 160 k-points, 1 k-point for the optics, 17 empty bands): 12 s on 4 vCPUs (Intel Xeon).", "Together these used 7.9 vCPU-minutes."]}}